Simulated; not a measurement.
{"property": "core-level binding energies and their shifts (XPS)", "surface": "bare β-Si₃N₄(0001)", "species": "Si(OEt)4 (tetraethoxysilane), adsorbed whole. 2 of its O are each bonded to 1 Si of the surface; its Si is bonded to 1 N of the surface.", "structure_from": "r²SCAN+rVV10 in our DFT code relaxed it, after a search with a learned potential. It's the lowest structure found in which the adsorbate stays whole, and its reactions, which may lead lower, weren't searched for. In that functional it lies at -5.48 eV from the clean slab and the free adsorbate.", "series": ["Core levels after adsorption of the compounds SiX4 on bare β-Si₃N₄(0001), changing the ligands", "Core levels after adsorption of Si(OEt)4 on β-Si₃N₄(0001), changing how the surface is ended"], "slab": "The slab was cut from the bulk crystal, with five atomic planes. Its lowest layers are held at the bulk's places, and their cut bonds are capped with H. Its top was annealed with the learned potential PET-MAD-S 1.6, and r²SCAN+rVV10 then chose among several forms. Here its cell has 46 Si, 60 N, 38 H, 8 C and 4 O in all, on 1.50 nm², which makes 0.67 of the added species per nm². This is the cleaved face, whose threefold Si and twofold N atoms have states in the gap. The crystal's own narrow channels run straight through the slab, to its held back. The clean face is metastable, as a rearranged form of a slab of 123 atoms lies about 1.5 eV lower in r²SCAN+rVV10.", "definition": "A binding energy is the energy that takes one electron out of that atom's core shell, with the other electrons relaxed and the nuclei held, as in the main line of an X-ray photoelectron spectrum (XPS). It counts from the clean face's vacuum level, with the substrate's own lines held where they are on the clean face, as spectra are aligned in practice. A measured spectrum counts from the sample's Fermi level, and so lies several eV lower, so it's the distances between the lines here, the substrate's included, that compare with one. A shift is this line less the other, so that a positive one is a higher binding energy. Its initial-state part is the change in the depth of the shell's Kohn–Sham level without a hole, and its final-state part is the rest, which is negative where the hole is better screened. Satellites, multiplets and vibrations are left out.", "method": "Plane-wave PAW DFT in VASP 6.6.1, in r²SCAN, HSE06 and PBEsol, all on that one structure, with a cutoff of 450 eV, real-space projectors, Gaussian smearing of 0.05 eV, the Γ point, and the Coulomb kernel cut off across the vacuum. The PAW files are Si_GW, N_GW, H, C and O. Each energy is the difference of two self-consistent total energies, with and without the hole (ΔSCF). The hole is spherical and has no spin, and the rest of the core is frozen. The runs have no spin. The electron leaves the slab. Our own classical correction turns the thin slab, with a hole in every cell, into a thick solid with one hole. It treats the hole as a charge in a layered dielectric (after Komsa and Pasquarello, Phys. Rev. Lett. 110, 095505, 2013), whose permittivity is the slab's own answer to a field in r²SCAN. With a hole the bands' fillings are held, with few or no empty bands, so VASP's warnings of too few bands and of their order are expected. The energy is minimised until a step gains under 3 meV, or for at most 16 steps (twice, if those still gain over 30), in PBEsol from the ground state's orbitals, and then in each other functional from the last one's. That aims at the state which grows out of the ground state, though where the hole pulls an empty level down, electrons can drift into it. Charges are Bader's, from critic2, and count the hole's own. They're only a rough guide to a shift, since a hole makes its atom's basin swell, and the border between two atoms of one element moves easily. So a species' gain of Bader electrons overstates what the hole draws from the slab, most of all where its atom is bonded to the surface. A bond here is a distance within about 0.4 Å of the sum of two covalent radii.", "scale": "The calculation gives only differences, so each functional is made to match one measured line of each element, which no shift depends on: Si 2p3/2 at 107.1 eV in SiH4 gas (our estimate from the 107.3 eV that Ozaki et al., 2016 give for Si 2p, which we take for the doublet's centre); O 1s at 539.9 eV in H2O gas (as given by Ozaki et al., 2016); C 1s at 290.84 eV in CH4 gas (as given by Wang and Chong, 2025); N 1s at 405.52 eV in NH3 gas (as given by Jana and Herbert, 2023).", "known_errors": "Our lab check was on OH, water and small molecules on oxides, half of them on TiO₂. r²SCAN missed 14 measured shifts between two lines of one element in one sample by 0.30 eV on average, or 11% of their mean size (HSE06 by 0.31 eV and PBEsol by 0.29 eV), and by 1.1 at most, and had the right sign in 14 of the 14 of 0.2 eV or more. It missed 4 distances between lines of unlike elements by 0.34 eV on average, or 0.16% (HSE06 by 0.26 eV and PBEsol by 0.53 eV), and by 0.5 at most. That met our own marks. It had no case like this one, with such a species on this sort of substrate, so these values' errors may be larger. On the molecules by which we chose the PAW files, r²SCAN's shifts differed on average from those of all-electron PySCF, whose whole core relaxes, by 0.18 eV for Si (7%; 6 molecules; 0.11 eV in the final-state part alone), 0.03 eV for O (2%; 8 molecules; 0.05 eV in the final-state part alone), 0.05 eV for C (1%; 10 molecules; 0.03 eV in the final-state part alone) and 0.04 eV for N (1%; 8 molecules; 0.02 eV in the final-state part alone). In tests on a few insulators and semiconductors, a line moved by 0.03 eV on average and 0.16 at most with the holes twice as far apart, at the same coverage (21 holes, in PBEsol); by 0.03 eV on average and 0.10 at most with a thicker slab (9 holes, in PBEsol); by 0.01 eV on average and 0.08 at most with a finer k-mesh (15 holes, in PBEsol); by 0.03 eV on average and 0.13 at most with a cutoff of 600 eV and exact projectors (9 holes, in r²SCAN). Between our thin slabs of one compound, the distance of the substrate's own lines from each other varies by up to about 0.4 eV (0.7 in SrTiO₃). No shift of a surface species from a free molecule was checked against measurements, and such a one also has the error of the face's vacuum level. The lines are for this coverage, and include the field of the species in the other cells. In three PBEsol tests outside metals, a quarter of the coverage moved a line by 0.14 to 0.37 eV, or 14 to 27% of the species' change to the vacuum level. A line also depends on its structure: bonds 0.02 Å shorter moved one molecule's Hf 4f by 0.22 eV.", "doubts_on_the_structure": ["It counts as whole, but has 1 Si–O bond stretched by over 18%, and so has gone part of the way to a reaction."], "substrate": {"about": "Its own lines are of a hole on one atom near the clean slab's middle, which is only 3 Å under its outermost atoms, moved by their initial-state shifts to the mean of that element's atoms there.", "binding_energy_eV": {"Si 2p3/2": {"r²SCAN": 106.81, "HSE06": 106.81, "PBEsol": 106.73}, "N 1s": {"r²SCAN": 402.64, "HSE06": 402.66, "PBEsol": 402.81}}, "standard_deviation_of_those_atoms'_levels_in_r²SCAN_eV": {"Si": 0.15, "N": 0.25}, "electronic_permittivity_in_the_slab's_middle_in_r²SCAN": 4.3, "change_of_the_vacuum_level_from_the_clean_face's_in_r²SCAN_eV": -1.28}, "lines": [{"line": "Si 2p3/2", "atom": "Si1", "which_is": "Si in Si(OEt)4, bonded to 4 O, and to N of the surface", "atoms_like_it_with_itself": 1, "bond_lengths_ang": {"O": [1.63, 1.63, 1.85, 1.99], "surface N": [1.75]}, "height_over_the_clean_face's_outermost_heavy_atom_ang": 1.4, "binding_energy_eV": {"r²SCAN": 108.63, "HSE06": 108.66, "PBEsol": 108.41}, "shifts": [{"from": "the substrate's own line", "eV": {"r²SCAN": 1.82, "HSE06": 1.85, "PBEsol": 1.68}, "initial-state_part_in_r²SCAN_eV": 1.42, "final-state_part_in_r²SCAN_eV": 0.4}, {"from": "free Si(OEt)4's Si bonded to 4 O", "eV": {"r²SCAN": 1.13, "HSE06": 1.11, "PBEsol": 1.05}, "initial-state_part_in_r²SCAN_eV": 2.5, "final-state_part_in_r²SCAN_eV": -1.37}], "in_r²SCAN": {"bader_charge_without_and_with_the_hole_e": [3.17, 3.21], "species'_gain_of_bader_electrons_with_the_hole": 0.39, "correction_for_the_hole's_images_already_included_eV": 2.15}}, {"line": "O 1s", "atom": "O2", "which_is": "O in Si(OEt)4, bonded to C and Si, and to Si of the surface", "atoms_like_it_with_itself": 1, "bond_lengths_ang": {"C": [1.45], "Si": [1.99], "surface Si": [1.65]}, "height_over_the_clean_face's_outermost_heavy_atom_ang": 1.2, "binding_energy_eV": {"r²SCAN": 538.57, "HSE06": 538.52, "PBEsol": 538.67}, "shifts": [{"from": "free Si(OEt)4's O bonded to C and Si", "eV": {"r²SCAN": 1.02, "HSE06": 0.98, "PBEsol": 1.01}, "initial-state_part_in_r²SCAN_eV": 2.42, "final-state_part_in_r²SCAN_eV": -1.4}], "in_r²SCAN": {"bader_charge_without_and_with_the_hole_e": [-1.45, -0.85], "species'_gain_of_bader_electrons_with_the_hole": 0.18, "correction_for_the_hole's_images_already_included_eV": 2.14}}, {"line": "O 1s", "atom": "O3", "which_is": "O in Si(OEt)4, bonded to C and Si, and to Si of the surface", "atoms_like_it_with_itself": 1, "bond_lengths_ang": {"C": [1.49], "Si": [1.85], "surface Si": [1.75]}, "height_over_the_clean_face's_outermost_heavy_atom_ang": 1.1, "binding_energy_eV": {"r²SCAN": 539.17, "HSE06": 539.13, "PBEsol": 539.21}, "shifts": [{"from": "free Si(OEt)4's O bonded to C and Si", "eV": {"r²SCAN": 1.61, "HSE06": 1.58, "PBEsol": 1.54}, "initial-state_part_in_r²SCAN_eV": 3.11, "final-state_part_in_r²SCAN_eV": -1.5}], "in_r²SCAN": {"bader_charge_without_and_with_the_hole_e": [-1.44, -0.86], "species'_gain_of_bader_electrons_with_the_hole": 0.19, "correction_for_the_hole's_images_already_included_eV": 2.14}}, {"line": "C 1s", "atom": "C4", "which_is": "C in Si(OEt)4, bonded to 2 H, O and C", "atoms_like_it_with_itself": 2, "bond_lengths_ang": {"H": [1.09, 1.09], "O": [1.45], "C": [1.51]}, "height_over_the_clean_face's_outermost_heavy_atom_ang": 2.1, "binding_energy_eV": {"r²SCAN": 292.07, "HSE06": 292.1, "PBEsol": 292.04}, "shifts": [{"from": "free Si(OEt)4's C bonded to 2 H, O and C", "eV": {"r²SCAN": 0.08, "HSE06": 0.06, "PBEsol": 0.05}, "initial-state_part_in_r²SCAN_eV": 1.2, "final-state_part_in_r²SCAN_eV": -1.12}], "in_r²SCAN": {"bader_charge_without_and_with_the_hole_e": [0.43, -0.59], "species'_gain_of_bader_electrons_with_the_hole": 0.15, "range_of_the_like_atoms'_initial-state_shifts_from_this_one_eV": [0.0, 0.13], "correction_for_the_hole's_images_already_included_eV": 2.23}}, {"line": "C 1s", "atom": "C5", "which_is": "C in Si(OEt)4, bonded to 2 H, O and C", "atoms_like_it_with_itself": 2, "bond_lengths_ang": {"H": [1.09, 1.1], "O": [1.41], "C": [1.51]}, "height_over_the_clean_face's_outermost_heavy_atom_ang": 2.5, "binding_energy_eV": {"r²SCAN": 292.5, "HSE06": 292.5, "PBEsol": 292.44}, "shifts": [{"from": "free Si(OEt)4's C bonded to 2 H, O and C", "eV": {"r²SCAN": 0.5, "HSE06": 0.46, "PBEsol": 0.45}, "initial-state_part_in_r²SCAN_eV": 1.69, "final-state_part_in_r²SCAN_eV": -1.19}], "in_r²SCAN": {"bader_charge_without_and_with_the_hole_e": [0.54, -0.54], "species'_gain_of_bader_electrons_with_the_hole": 0.17, "range_of_the_like_atoms'_initial-state_shifts_from_this_one_eV": [0.0, 0.27], "correction_for_the_hole's_images_already_included_eV": 2.24}}, {"line": "O 1s", "atom": "O6", "which_is": "O in Si(OEt)4, bonded to C and Si", "atoms_like_it_with_itself": 2, "bond_lengths_ang": {"C": [1.43], "Si": [1.63]}, "height_over_the_clean_face's_outermost_heavy_atom_ang": 2.5, "binding_energy_eV": {"r²SCAN": 537.82, "HSE06": 537.77, "PBEsol": 537.89}, "shifts": [{"from": "free Si(OEt)4's O bonded to C and Si", "eV": {"r²SCAN": 0.26, "HSE06": 0.23, "PBEsol": 0.23}, "initial-state_part_in_r²SCAN_eV": 1.33, "final-state_part_in_r²SCAN_eV": -1.07}], "in_r²SCAN": {"bader_charge_without_and_with_the_hole_e": [-1.38, -0.78], "species'_gain_of_bader_electrons_with_the_hole": 0.16, "range_of_the_like_atoms'_initial-state_shifts_from_this_one_eV": [0.0, 0.15], "correction_for_the_hole's_images_already_included_eV": 2.25}}, {"line": "C 1s", "atom": "C7", "which_is": "C in Si(OEt)4, bonded to 3 H and C", "atoms_like_it_with_itself": 3, "bond_lengths_ang": {"H": [1.09, 1.09, 1.09], "C": [1.51]}, "height_over_the_clean_face's_outermost_heavy_atom_ang": 3.5, "binding_energy_eV": {"r²SCAN": 290.81, "HSE06": 290.81, "PBEsol": 290.8}, "shifts": [{"from": "free Si(OEt)4's C bonded to 3 H and C", "eV": {"r²SCAN": 0.39, "HSE06": 0.36, "PBEsol": 0.36}, "initial-state_part_in_r²SCAN_eV": 1.23, "final-state_part_in_r²SCAN_eV": -0.84}], "in_r²SCAN": {"bader_charge_without_and_with_the_hole_e": [0.05, -1.09], "species'_gain_of_bader_electrons_with_the_hole": 0.1, "range_of_the_like_atoms'_initial-state_shifts_from_this_one_eV": [-0.01, 0.16], "correction_for_the_hole's_images_already_included_eV": 2.42}}, {"line": "C 1s", "atom": "C8", "which_is": "C in Si(OEt)4, bonded to 3 H and C", "atoms_like_it_with_itself": 1, "bond_lengths_ang": {"H": [1.09, 1.09, 1.12], "C": [1.51]}, "height_over_the_clean_face's_outermost_heavy_atom_ang": 1.9, "binding_energy_eV": {"r²SCAN": 291.01, "HSE06": 291.04, "PBEsol": 290.95}, "shifts": [{"from": "free Si(OEt)4's C bonded to 3 H and C", "eV": {"r²SCAN": 0.58, "HSE06": 0.59, "PBEsol": 0.51}, "initial-state_part_in_r²SCAN_eV": 2.26, "final-state_part_in_r²SCAN_eV": -1.68}], "in_r²SCAN": {"bader_charge_without_and_with_the_hole_e": [-0.06, -1.15], "species'_gain_of_bader_electrons_with_the_hole": 0.18, "correction_for_the_hole's_images_already_included_eV": 2.15}}, {"line": "Si 2p3/2", "atom": "Si9", "which_is": "surface Si bonded to 3 N, and to O of the species", "atoms_like_it_with_itself": 1, "bond_lengths_ang": {"N": [1.62, 1.74, 1.79], "species O": [1.75]}, "height_over_the_clean_face's_outermost_heavy_atom_ang": -0.3, "binding_energy_eV": {"r²SCAN": 107.14, "HSE06": 107.17, "PBEsol": 107.04}, "shifts": [{"from": "the substrate's own line", "eV": {"r²SCAN": 0.33, "HSE06": 0.36, "PBEsol": 0.32}, "initial-state_part_in_r²SCAN_eV": 0.24, "final-state_part_in_r²SCAN_eV": 0.09}], "in_r²SCAN": {"bader_charge_without_and_with_the_hole_e": [3.08, 3.05], "correction_for_the_hole's_images_already_included_eV": 1.96}}, {"line": "Si 2p3/2", "atom": "Si10", "which_is": "surface Si bonded to 3 N, and to O of the species", "atoms_like_it_with_itself": 1, "bond_lengths_ang": {"N": [1.7, 1.72, 1.76], "species O": [1.65]}, "height_over_the_clean_face's_outermost_heavy_atom_ang": -0.3, "binding_energy_eV": {"r²SCAN": 107.78, "HSE06": 107.81, "PBEsol": 107.65}, "shifts": [{"from": "the substrate's own line", "eV": {"r²SCAN": 0.97, "HSE06": 1.0, "PBEsol": 0.93}, "initial-state_part_in_r²SCAN_eV": 0.85, "final-state_part_in_r²SCAN_eV": 0.12}], "in_r²SCAN": {"bader_charge_without_and_with_the_hole_e": [3.1, 3.1], "correction_for_the_hole's_images_already_included_eV": 1.98}}, {"line": "N 1s", "atom": "N11", "which_is": "surface N bonded to 2 Si, and to Si of the species", "atoms_like_it_with_itself": 1, "bond_lengths_ang": {"Si": [1.72, 1.75], "species Si": [1.75]}, "height_over_the_clean_face's_outermost_heavy_atom_ang": -0.2, "binding_energy_eV": {"r²SCAN": 403.19, "HSE06": 403.22, "PBEsol": 403.34}, "shifts": [{"from": "the substrate's own line", "eV": {"r²SCAN": 0.55, "HSE06": 0.56, "PBEsol": 0.53}, "initial-state_part_in_r²SCAN_eV": 0.39, "final-state_part_in_r²SCAN_eV": 0.16}], "in_r²SCAN": {"bader_charge_without_and_with_the_hole_e": [-2.28, -1.7], "correction_for_the_hole's_images_already_included_eV": 2.0}}], "agreement_of_the_functionals": {"shifts_whose_sign_they_agree_on": 11, "shifts_whose_sign_they_disagree_on": 0, "other_shifts_within_0.1_eV_of_zero_in_one_or_more": 1, "their_mean_span": "0.06 eV, or 8% of the shifts' mean size"}, "clean_face's_top_atoms'_binding_energies_in_r²SCAN_eV": ["N bonded to 3 Si, 0.0 Å deep: 404.16", "Si bonded to 3 N, 0.5 Å deep: 107.24", "N bonded to 2 Si, 0.2 Å deep: 401.74", "Si bonded to 4 N, 1.6 Å deep: 106.64", "N bonded to 3 Si, 1.7 Å deep: 402.12", "N bonded to 3 Si, 1.7 Å deep: 402.98"], "structure": {"about": "In Å, with z along the outward normal. The atoms with lines are numbered, and the rest of the species and the slab's nearest atoms follow.", "cell_ang": [[13.158, 0.0, 0.0], [-6.579, 11.395, 0.0], [0.0, 0.0, 22.0]], "atoms": ["Si1 0.00 0.00 0.00", "O2 1.98 0.10 -0.16", "O3 -1.79 -0.37 -0.24", "C4 3.04 -0.38 0.71", "C5 -0.26 -2.63 1.10", "O6 -0.15 1.13 1.17", "C7 -0.48 3.30 2.14", "C8 0.51 -3.80 0.52", "Si9 -2.27 -1.34 -1.62", "Si10 1.91 0.78 -1.65", "N11 0.19 0.72 -1.59", "O 0.35 -1.42 0.71", "H 1.58 -3.70 0.70", "H 0.19 -3.81 -0.56", "H 0.16 -4.77 0.88", "H -0.23 -2.69 2.20", "H -1.29 -2.71 0.77", "C -0.31 2.52 0.86", "H -0.59 4.36 1.90", "H -1.37 2.97 2.68", "H 0.39 3.17 2.79", "H -1.15 2.67 0.18", "H 0.60 2.88 0.34", "C 3.14 0.52 1.92", "H 3.39 1.54 1.63", "H 2.20 0.54 2.47", "H 3.93 0.15 2.58", "H 3.95 -0.38 0.12", "H 2.78 -1.40 0.97", "C -3.34 0.69 1.42", "C -2.53 -0.52 1.05", "H -4.17 0.87 0.74", "H -3.72 0.54 2.43", "H -2.72 1.59 1.42", "H -1.77 -0.71 1.80", "H -3.16 -1.41 0.95", "N -1.58 -2.81 -1.61", "N 2.42 -0.02 -3.06", "N -1.89 -0.41 -3.04", "Si -0.81 0.94 -3.00", "N 2.58 2.40 -1.44", "N -4.04 -1.43 -1.37", "Si 1.70 -3.77 -1.76", "N -4.08 1.41 -1.59", "N 4.99 0.96 -1.59", "N 0.60 -3.90 -3.06", "Si 1.78 3.84 -1.85", "N -1.55 4.76 -1.57", "N 2.57 -5.25 -1.36", "Si -1.15 -3.64 -2.98", "N 2.59 -2.45 -1.60", "Si -4.83 0.02 -1.85", "Si 4.26 2.36 -1.85", "Si 1.89 0.76 -4.52", "Si -2.28 -1.25 -4.51", "N 0.15 0.92 -4.48", "N -1.80 2.35 -2.96", "Si 3.07 -1.66 -2.99", "Si -4.86 -2.86 -1.85", "N 0.13 -6.66 -1.58"]}, "run_times": ["the ground state of a slab in VASP, in PBEsol and then r²SCAN and then HSE06, with its answer to a field (156 atoms): 1,210 s on 16 vCPUs (Intel Xeon).", "a core hole of a slab in VASP, in PBEsol and then r²SCAN and then HSE06, 11 runs (156 atoms): 677 to 1,163 s each on 16 vCPUs (AMD EPYC, Intel Xeon)."]}